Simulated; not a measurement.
{"formula": "CrVO3", "space_group": "P-1", "property": "band gap", "method": {"name": "HSE06, without phonons or spin–orbit coupling", "program": "dft", "known_error": "In our tests on 44 magnetic insulators of 3d metals, HSE06 missed the measured gap, mostly an edge of absorption, by 0.7 eV on average, and was usually too wide."}, "notes": ["Whether the gap is direct is judged in the zone of the magnetic cell, which is twice as large as the crystal's primitive cell and folds its bands.", "Excitations within a partly filled d shell can absorb light far below this gap.", "The remaining notes are on the crystal's structure and ground state.", "r²SCAN+U can choose the wrong magnetic order, or give one to a crystal that really has none."], "values": {"band_gap_eV": 2.63, "gap_type": "direct", "least_direct_gap_eV": 2.63, "sizes_of_the_largest_moments_within_atomic_spheres_μB": {"Cr": 2.43, "V": 1.51}}, "structure": {"cell": {"a": 4.99, "b": 5.409, "c": 8.652, "alpha": 74.49, "beta": 89.97, "gamma": 63.03}, "sites": [["Cr", "2i", 0.022, 0.458, 0.1757], ["Cr", "2i", 0.2287, 0.0402, 0.5765], ["V", "2i", 0.2742, 0.949, 0.9229], ["V", "2i", 0.476, 0.5522, 0.3256], ["O", "2i", 0.0251, 0.75, 0.2796], ["O", "2i", 0.0295, 0.7466, 0.9715], ["O", "2i", 0.0653, 0.7533, 0.6239], ["O", "2i", 0.4275, 0.2534, 0.8751], ["O", "2i", 0.4694, 0.2509, 0.2231], ["O", "2i", 0.4717, 0.2475, 0.5273]], "relaxed_in": "r²SCAN+U (U = 1 eV on Cr and 1 eV on V)", "starting_structure": "a calculated one from the Materials Project"}, "ground_state": {"method": "r²SCAN+U", "program": "dft", "energy_above_hull_meV_per_atom": 7, "band_gap_eV": 1.09, "magnetic_order": "antiferromagnetic"}, "run_times": {"this_property": ["HSE06 single point with band energies (40 atoms, 24 k-points, bands at 4 k-points, spin-polarised): 3.2 min on 32 vCPUs (Intel Xeon)."]}}